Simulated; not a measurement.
{"material": "amorphous Al₄₆Hf₃₉Sc₁₅ oxide", "family": "amorphous high-κ oxides", "design": {"base": "Al", "second": "Hf", "second_percent": 39, "third": "Sc", "third_percent": 15, "fourth": null, "fourth_percent": 0, "nitrogen": 0}, "nominal_atomic_percent": {"Al": 17.07, "Hf": 14.47, "O": 62.89, "Sc": 5.57}, "method": "One cell of this glass, which learned potentials quenched from the melt and DFT then relaxed. One cell's values scatter about the glass's. Springs kept the hot anions from pairing. So fast a quench leaves more disorder than a real glass has, and the composition may really crystallise or unmix. VASP then calculated the cells in r²SCAN+rVV10 at one k-point, without spin. A cell counts as relaxed if no force is over 0.15 eV/Å. A learned potential proposes how the ions follow a strain or a field, and directions in which it slides are pinned. That can leave one cell's modulus a fifth too high. The moduli are Voigt's averages, an upper bound. Neighbours are counted within 1.32 times the cation's usual distance to its three nearest anions, and their means are over the cations. The mean bond length averages each kind of bond's median. The formation energy is from the elements' crystals and molecules, whose runs had their own cutoff and k-meshes, with no correction. The electrons' responses are plain r²SCAN's. The spectrum is of independent electrons on a finer mesh, with the empty bands raised by HSE06's shift. Tauc's line is fitted where α is 30,000 to 200,000 per cm, and no gap is given where it ends well below the cells' lowest transitions. The index is at 633 nm, from ε∞ in a finite field, with that spectrum's dispersion.", "check_against_measurements": {"summary": "Against measurements on dense films and bulk glasses of oxides and oxynitrides, this method's mean error, and its root-mean-square error in a change, were: density 1% low and 5% (45 cases); Young's modulus 18% low and 21% (29 cases); index 1% high and 3% (34 cases); dielectric constant κ 3% low and 37% (76 cases); Tauc gap 13% low and 23% (31 cases, and 1 with no value). Over amorphous materials of all sorts, they were 1% high and 2% for 50 bond lengths, and 1% high and 13% for 53 coordination numbers. No formation energy or thermal conductivity was compared.", "properties": {"density": {"bar": "met", "least_change_taken_as_resolved": "12%"}, "Young's modulus": {"bar": "missed, with an error in a change of 21% (23% among films), against a bar of 11% and 64% for predicting no change", "least_change_taken_as_resolved": "26%"}, "refractive index": {"bar": "missed, with an error in a change of 4.1% among films, against a bar of 3.5% and 19% for predicting no change", "least_change_taken_as_resolved": "7%"}, "dielectric constant κ": {"bar": "missed, with an error in a change of 37% (45% among films), against a bar of 15% and 90% for predicting no change", "least_change_taken_as_resolved": "57%"}, "Tauc gap": {"bar": "missed, with an error in a change of 23%, against a bar of 9% and 39% for predicting no change", "least_change_taken_as_resolved": "26%"}, "mean bond length": {"bar": "missed, with an error in a change of 2.7% among films, against a bar of 2% and 22% for predicting no change", "least_change_taken_as_resolved": "4%"}, "mean coordination number": {"bar": "missed, with an error in a change of 13% (15% among films), against a bar of 10% and 69% for predicting no change", "least_change_taken_as_resolved": "17%"}}}, "atoms_in_the_cell": {"Al": 16, "Hf": 14, "O": 61, "Sc": 6}, "density_g_per_cm3": 6.187, "youngs_modulus_gpa": 181.064, "mean_coordination": 5.75, "mean_bond_length_angstrom": 2.01, "formation_energy_ev_per_atom": -3.548, "static_dielectric_constant": 13.428, "refractive_index": 1.926, "tauc_gap_ev": 5.671, "bulk_modulus_gpa": 146.322, "shear_modulus_gpa": 69.976, "electronic_dielectric_constant": 3.621, "hse06_gap_between_levels_at_gamma_ev": 5.646, "failures": [], "structure_from_the_learned_potential": {"cubic_cell_side_angstrom": 10.396, "positions_angstrom": {"Al": [[6.864, 8.851, 9.41], [6.14, 9.807, 4.08], [1.783, 8.92, 5.316], [3.481, 9.156, 3.091], [2.143, 7.515, 0.377], [9.487, 3.404, 9.158], [0.304, 8.16, 2.464], [8.067, 9.341, 1.876], [7.263, 1.204, 9.994], [4.873, 6.848, 9.443], [6.953, 0.403, 6.774], [0.728, 4.886, 0.793], [10.212, 0.669, 6.647], [0.729, 5.842, 4.487], [1.464, 2.081, 0.225], [2.097, 10.262, 8.463]], "Hf": [[4.412, 9.174, 6.864], [0.6, 0.618, 3.382], [6.79, 4.218, 7.587], [8.988, 3.087, 5.427], [1.95, 3.184, 7.442], [5.328, 1.62, 2.188], [3.445, 5.433, 5.404], [5.728, 6.965, 2.177], [6.097, 4.272, 0.235], [4.456, 1.626, 8.742], [9.003, 6.165, 8.604], [3.726, 1.618, 5.13], [3.387, 4.564, 2.105], [8.936, 2.634, 1.942]], "O": [[1.995, 5.967, 1.284], [5.624, 8.134, 0.185], [8.033, 9.929, 0.222], [7.083, 0.014, 8.486], [3.118, 6.986, 9.286], [8.268, 7.768, 9.399], [6.991, 0.042, 2.684], [0.267, 0.005, 8.217], [6.97, 3.172, 5.854], [9.51, 1.838, 3.772], [7.923, 4.63, 9.564], [0.329, 7.765, 0.772], [10.218, 6.782, 3.332], [4.546, 3.127, 3.469], [7.934, 3.684, 3.552], [4.54, 3.174, 0.995], [2.308, 8.971, 7.092], [1.607, 7.124, 5.401], [3.353, 8.187, 1.545], [5.589, 5.331, 8.911], [0.758, 2.662, 9.08], [1.865, 3.542, 1.091], [1.664, 8.998, 3.346], [4.512, 5.749, 3.501], [2.715, 1.208, 7.218], [4.009, 9.902, 8.664], [3.435, 9.718, 4.966], [5.145, 8.51, 3.433], [2.204, 1.549, 3.925], [0.38, 2.324, 6.288], [8.882, 3.729, 7.509], [4.644, 5.764, 0.817], [2.008, 5.167, 6.941], [8.831, 2.121, 10.164], [3.839, 0.243, 2.152], [2.126, 4.936, 3.883], [7.003, 2.453, 1.273], [9.699, 4.439, 1.739], [6.959, 6.275, 4.277], [4.171, 7.272, 6.158], [6.84, 5.228, 1.839], [1.824, 9.118, 9.866], [0.35, 1.448, 1.486], [7.711, 6.048, 7.099], [3.532, 3.313, 8.643], [9.653, 9.543, 2.588], [5.427, 0.998, 4.228], [0.44, 10.065, 5.331], [0.029, 5.001, 9.577], [5.74, 7.988, 8.087], [5.408, 5.082, 6.102], [3.394, 3.409, 5.877], [2.72, 1.054, 9.958], [6.464, 9.283, 5.768], [6.307, 2.641, 8.946], [0.123, 7.449, 8.236], [5.475, 0.749, 0.113], [5.212, 0.916, 6.822], [8.506, 0.988, 6.288], [7.649, 7.671, 2.145], [9.781, 4.866, 4.977]], "Sc": [[1.929, 7.029, 7.637], [8.498, 5.715, 3.073], [10.067, 8.978, 9.602], [3.904, 9.747, 0.316], [6.131, 4.304, 4.269], [6.288, 6.955, 6.051]]}}, "structure_relaxed_by_dft": {"cubic_cell_side_angstrom": 10.388, "positions_angstrom": {"Al": [[6.853, 8.854, 9.399], [6.153, 9.803, 4.074], [1.784, 8.917, 5.314], [3.481, 9.154, 3.094], [2.141, 7.504, 0.376], [9.468, 3.411, 9.153], [0.305, 8.149, 2.464], [8.063, 9.335, 1.868], [7.253, 1.208, 9.984], [4.866, 6.828, 9.45], [6.942, 0.418, 6.765], [0.73, 4.875, 0.793], [10.207, 0.671, 6.643], [0.724, 5.837, 4.497], [1.456, 2.072, 0.222], [2.104, 10.256, 8.454]], "Hf": [[4.421, 9.16, 6.866], [0.606, 0.611, 3.374], [6.78, 4.215, 7.574], [8.976, 3.073, 5.418], [1.942, 3.19, 7.435], [5.322, 1.611, 2.186], [3.453, 5.418, 5.394], [5.717, 6.96, 2.177], [6.091, 4.261, 0.233], [4.444, 1.63, 8.742], [8.99, 6.17, 8.602], [3.725, 1.617, 5.137], [3.378, 4.561, 2.102], [8.919, 2.61, 1.949]], "O": [[1.999, 5.959, 1.278], [5.621, 8.129, 0.182], [8.013, 9.936, 0.221], [7.058, 0.022, 8.473], [3.117, 6.995, 9.277], [8.264, 7.784, 9.383], [6.997, 0.055, 2.677], [0.279, 0.006, 8.21], [6.954, 3.154, 5.842], [9.511, 1.829, 3.782], [7.916, 4.634, 9.555], [0.33, 7.757, 0.769], [10.212, 6.767, 3.326], [4.545, 3.123, 3.481], [7.929, 3.664, 3.542], [4.534, 3.171, 1.012], [2.316, 8.971, 7.089], [1.595, 7.129, 5.399], [3.36, 8.168, 1.552], [5.588, 5.324, 8.898], [0.753, 2.673, 9.079], [1.866, 3.53, 1.094], [1.666, 8.988, 3.343], [4.513, 5.737, 3.492], [2.717, 1.216, 7.22], [4.013, 9.896, 8.661], [3.435, 9.709, 4.964], [5.151, 8.515, 3.427], [2.203, 1.553, 3.929], [0.384, 2.324, 6.283], [8.862, 3.713, 7.499], [4.645, 5.764, 0.798], [1.983, 5.164, 6.914], [8.82, 2.124, 10.156], [3.828, 0.239, 2.143], [2.122, 4.936, 3.881], [6.989, 2.449, 1.264], [9.695, 4.41, 1.73], [6.953, 6.261, 4.269], [4.156, 7.259, 6.151], [6.827, 5.217, 1.845], [1.828, 9.119, 9.867], [0.346, 1.434, 1.481], [7.706, 6.042, 7.093], [3.529, 3.326, 8.643], [9.646, 9.532, 2.583], [5.416, 0.988, 4.217], [0.439, 10.059, 5.33], [0.029, 5.007, 9.572], [5.735, 7.977, 8.081], [5.415, 5.081, 6.094], [3.395, 3.41, 5.885], [2.718, 1.057, 9.945], [6.458, 9.285, 5.764], [6.3, 2.641, 8.948], [0.128, 7.446, 8.228], [5.467, 0.745, 0.117], [5.203, 0.923, 6.815], [8.502, 0.989, 6.29], [7.638, 7.668, 2.138], [9.764, 4.859, 4.974]], "Sc": [[1.93, 7.022, 7.618], [8.494, 5.703, 3.062], [10.073, 8.972, 9.585], [3.893, 9.728, 0.316], [6.13, 4.288, 4.254], [6.292, 6.949, 6.04]]}}, "run_times": ["melt and quench on the learned potential PET-MAD-S 1.6 (with VASP's single points, to correct its pressure), 6 runs (97 to 102 atoms): 6,060 to 6,931 s each on 4 vCPUs (AMD EPYC).", "r²SCAN+rVV10 relaxation in VASP, 6 runs (97 to 102 atoms): 439 to 992 s each on 16 vCPUs (AMD EPYC, Intel Xeon).", "r²SCAN response to a field in VASP, 4 runs (97 to 102 atoms): 1,494 to 1,857 s each on 16 vCPUs (AMD EPYC).", "r²SCAN+rVV10 force constants in VASP, 4 runs (97 to 102 atoms): 513 to 896 s each on 16 vCPUs (AMD EPYC, Intel Xeon).", "r²SCAN+rVV10 elastic constants in VASP, 6 runs (97 to 102 atoms): 869 to 1,498 s each on 16 vCPUs (AMD EPYC).", "HSE06 levels in VASP, 4 runs (97 to 102 atoms): 208 to 270 s each on 16 vCPUs (AMD EPYC, Intel Xeon).", "r²SCAN optical spectrum in VASP, 4 runs (97 to 102 atoms): 518 to 948 s each on 16 vCPUs (AMD EPYC)."]}